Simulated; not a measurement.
{"formula": "Ag3ZnIn2", "space_group": "C2/c", "property": "electric field gradients and quadrupole couplings", "method": {"name": "r²SCAN", "program": "dft", "known_error": "In our tests on 74 crystals, 83 quadrupole couplings of various elements lay typically 10% from the measured ones, and within 25% four times in five, though small ones can be far off."}, "notes": ["The gradients are for atoms at rest. Vzz is the tensor's principal value of largest size. A coupling is the size of eQVzz/h, for the isotope's tabulated quadrupole moment Q (Stone, IAEA, INDC(NDS)-0833, 2021). A site's number counts its element's sites in the structure's order.", "Spin–orbit coupling is left out, which can move the gradients at and beside In. In our tests it moved some heavy elements' by next to nothing, and Bi's in Bi₂Se₃ by over half."], "caution": "Some of these results are doubtful; see the notes after them.", "structure": {"cell": {"a": 7.281, "b": 7.26, "c": 9.256, "beta": 111.15}, "sites": [["Ag", "4e", 0, 0.1731, 0.25], ["Ag", "8f", 0.1954, 0.4173, 0.0657], ["Zn", "4e", 0, 0.5406, 0.25], ["In", "8f", 0.1136, 0.1605, 0.6029]], "relaxed_in": "r²SCAN", "starting_structure": "a calculated one from the Alexandria database"}, "values": {"sites": {"Ag1": {"Vzz_1e21_V_per_m2": 2.86, "asymmetry": 0.19}, "Ag2": {"Vzz_1e21_V_per_m2": -3.15, "asymmetry": 0.92}, "Zn": {"Vzz_1e21_V_per_m2": -3.36, "asymmetry": 0.95, "isotope": "67Zn", "quadrupole_coupling_size_MHz": 9.91, "highest_NQR_line_MHz": 2.64}, "In": {"Vzz_1e21_V_per_m2": 6.84, "asymmetry": 0.55, "Vzz_axis": "at 87° to its shortest bond (to Zn)", "isotope": "115In", "quadrupole_coupling_size_MHz": 128, "highest_NQR_line_MHz": 20.7}}}, "ground_state": {"method": "r²SCAN", "program": "dft", "energy_above_hull_meV_per_atom": 49, "magnetic_order": "none"}, "notes_on_the_results": {"notes": ["By Löwdin's projections, In's p orbital along the axis of Vzz holds 0.77 electrons, and the two across it 0.94 each on average. These counts move charge from anions to cations, so they compare only between sites with like neighbours, and to about 0.03 electron. In our tests an imbalance of under 0.2 electron followed the gradient poorly.", "At Ag1, Ag2 and Zn, a coarser mesh of k-points may change the gradient by up to a quarter, or by 0.04 × 10²¹ V/m² where it is small.", "Where the asymmetry is near 1, Vzz's sign and axis say little."]}, "run_times": {"this_property": ["r²SCAN single point with electric field gradients, 2 runs (12 atoms): 18 s (432 k-points) and 29 s (945 k-points) on 16 vCPUs (AMD EPYC).", "r²SCAN single point (12 atoms, 432 k-points): 28 s on 16 vCPUs (AMD EPYC).", "Together these used 20 vCPU-minutes."]}}